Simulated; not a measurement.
{"material": "amorphous SiO₂/largely crystalline HfO₂ with an oxide layer of 75% Lu and 25% Ca", "family": "dipole layers between amorphous silica and largely crystalline hafnia", "design": {"dopant": "Ca", "codopant": "Lu", "share": 75}, "added_cations_1e14_per_cm2": {"Ca": 1.81, "Lu": 5.44}, "method": "Learned potentials made this structure. NEP89 quenched the two films, and PET-MAD relaxed them, and then, with every mass set to 25 u, melted the middle of the stack at 5000 K, held it at 3200 K for 4.5 ps, cooled it to 1400 K in 9 ps and then to 100 K, and relaxed it. r²SCAN at 500 eV (PAW, Γ point, dipole correction) then relaxed it for up to 12 steps, towards 0.12 eV/Å. Atoms tagged 0 stayed where the potentials put them, and those tagged 2 moved as one body. The undoped stacks' and crystalline oxides' values were calculated beforehand in the DFT code, with the same PAW files. A threshold shift is the vacuum step of a blank, which is the same stack with a layer of HfO₂, less this stack's.", "check_against_measurements": "This method missed its check: for six elements, differences between mean shifts were 0.32 V off, where 0.25 was allowed and predicting no change gives 0.44. That supports a large change's direction, and not its size. The other quantities are unchecked. No measured shift was compared for Ca. No measured shift was compared for Lu.", "limits": "There is no silicon channel, gate metal or fixed charge, and the layer was put at the interface by hand. The potentials have no explicit long-range electrostatics. PET-MAD's energies favour large dipoles more than r²SCAN's do, so it probably exaggerates differences between layers. The slab's free faces can set its gap. The melt's height is fixed by an assumed volume for each oxide, which the added thickness mostly repeats.", "note": "This is one small glass. Its step scatters from glass to glass by 0.6 to 1.2 V, depending on the layer, so only the mean of many is a prediction. A state's shares are as the DFT code divides it among the atoms, and another division would give other shares.", "zero_of_the_shifts": "The blank only adds HfO₂ to HfO₂, which should shift nothing, yet its vacuum step lies 0.26 ± 0.05 V from that of the stack with no layer, for an unknown cause. So the zero of these shifts is unsure by about that much, and those from the blank were mostly more negative than the measured ones.", "threshold_shift_of_all_cells_V": {"mean": -0.442, "standard_error": 0.078, "cells": 128, "mean_from_the_stack_with_no_layer": -0.178}, "r2SCAN": {"vacuum_step_hafnia_less_silica_eV": 0.672, "slab_gap_eV": 3.61, "highest_filled_state_shares": {"Si": 0.0, "O": 0.92, "Hf": 0.04, "Lu": 0.04, "Ca": 0.0}, "lowest_empty_state_shares": {"Si": 0.27, "O": 0.72, "Hf": 0.0, "Lu": 0.01, "Ca": 0.0}, "threshold_shift_V": -1.633, "largest_force_left_eV_per_angstrom": 0.07, "dopants": {"Ca": {"effective_coordination_number": 5.38, "oxygen_bond_angstrom": 2.368, "share_of_its_oxygens_on_Si": 0.27, "share_of_its_oxygens_on_Hf": 0.82}, "Lu": {"effective_coordination_number": 5.74, "oxygen_bond_angstrom": 2.244, "share_of_its_oxygens_on_Si": 0.59, "share_of_its_oxygens_on_Hf": 0.59}}, "Si_O_Si_bridges": 40, "oxygens_on_one_Si": 15, "O_O_bonds": 0}, "structure_from_the_learned_potentials": {"cell_angstrom": [10.5, 10.5, 29.0], "elements": "Si O Si O O Si Si O Si O O O O Si O Si O O O O Si O Si O O Si Si Si O O O O Si O O Si O O O Si O O O Si O Si O O O O O O O Si Si O O O O O O O Si Si Si O Si O O Si O O Hf Hf Hf Hf Hf O O O Hf Hf O Hf Hf O O O O O O Hf O O O O O O Hf Hf O Hf O O O O O O Hf O O O Hf O Hf O Hf Hf O O O O O Hf O Hf O O O O O Hf Hf O Hf Hf O O O O O O O O Lu O Lu O O Lu O O O Ca Ca O O Lu O Lu O O Lu", "tags": "1111001010010000000001011110000101010010101000101011001100011111111100112221222221112211211212121111121211121212221211212212121212211221211121221111111111111111111", "positions_angstrom": [[7.173, 4.783, 9.198], [6.391, 4.237, 12.857], [0.682, 1.906, 12.009], [2.244, 8.437, 16.093], [0.617, 8.298, 5.867], [5.634, 7.336, 8.548], [6.081, 5.214, 11.627], [6.863, 6.361, 8.997], [1.988, 10.07, 16.178], [8.092, 10.269, 7.943], [0.619, 5.64, 6.003], [4.969, 7.989, 9.849], [3.835, 1.949, 5.377], [0.667, 4.243, 6.833], [4.625, 6.351, 7.722], [8.202, 0.136, 6.349], [4.425, 3.103, 7.618], [7.179, 9.641, 5.537], [0.771, 4.534, 8.431], [8.822, 2.155, 8.577], [4.677, 1.736, 8.456], [5.98, 4.361, 10.205], [8.435, 2.931, 7.21], [10.428, 8.405, 10.148], [8.296, 9.247, 12.525], [3.051, 6.298, 11.845], [3.668, 1.227, 11.346], [1.352, 7.004, 6.463], [7.817, 1.752, 6.226], [5.42, 7.312, 5.375], [9.778, 3.491, 6.51], [0.924, 2.484, 13.489], [3.579, 0.453, 6.02], [8.022, 0.47, 10.489], [2.006, 3.444, 6.4], [3.766, 8.789, 10.569], [9.753, 10.49, 5.868], [1.272, 7.04, 8.096], [4.226, 10.211, 11.107], [5.799, 8.831, 5.942], [2.563, 8.964, 9.482], [2.869, 7.014, 5.914], [4.569, 5.754, 11.983], [7.788, 0.97, 8.992], [6.238, 1.427, 8.78], [0.658, 9.84, 6.365], [8.507, 4.411, 10.04], [2.009, 0.063, 5.81], [0.006, 5.814, 10.464], [0.725, 9.852, 7.974], [7.138, 6.437, 11.673], [4.237, 1.742, 12.766], [3.978, 0.544, 7.598], [3.627, 3.347, 6.222], [9.74, 4.452, 11.056], [10.02, 0.77, 12.202], [5.976, 8.555, 7.534], [4.214, 4.76, 5.624], [7.401, 4.099, 7.734], [2.159, 5.947, 13.09], [0.052, 4.964, 14.964], [3.999, 1.958, 9.919], [9.138, 4.946, 14.17], [1.21, 5.782, 9.369], [8.424, 0.289, 12.059], [3.177, 7.928, 11.782], [1.028, 8.777, 9.122], [0.115, 3.113, 11.04], [4.566, 9.791, 5.459], [4.319, 6.324, 6.119], [9.29, 0.202, 18.619], [2.531, 5.871, 10.266], [6.822, 4.348, 22.093], [9.409, 2.595, 23.192], [4.159, 9.597, 23.184], [2.733, 7.291, 17.91], [9.411, 9.594, 23.189], [8.262, 0.848, 23.617], [5.413, 6.096, 21.608], [2.691, 6.097, 21.804], [1.575, 4.348, 22.095], [5.628, 6.147, 19.48], [6.77, 6.554, 17.843], [5.734, 2.458, 19.431], [9.408, 6.094, 23.191], [5.453, 4.35, 23.568], [1.785, 8.027, 19.504], [4.186, 0.925, 19.465], [0.203, 7.85, 23.558], [6.105, 10.061, 17.624], [3.313, 0.537, 16.235], [1.576, 7.848, 22.088], [10.084, 7.644, 13.53], [8.261, 4.348, 23.619], [9.626, 7.927, 19.208], [0.202, 4.343, 23.565], [9.839, 2.508, 16.574], [6.366, 7.949, 20.036], [0.334, 9.578, 19.355], [0.603, 4.106, 16.99], [6.69, 0.728, 20.035], [6.824, 7.843, 22.089], [4.509, 6.538, 16.174], [2.688, 2.6, 21.808], [2.279, 3.114, 16.396], [1.058, 3.352, 18.752], [8.139, 6.136, 14.605], [0.164, 2.59, 21.609], [5.318, 9.78, 19.51], [7.943, 6.094, 21.798], [1.14, 0.296, 14.997], [5.41, 2.606, 21.608], [6.826, 0.848, 22.09], [2.688, 9.598, 21.796], [8.597, 8.305, 14.825], [5.452, 0.849, 23.556], [5.869, 8.078, 16.754], [7.939, 0.254, 17.149], [8.262, 7.84, 23.617], [6.44, 4.362, 19.946], [7.938, 2.599, 21.803], [3.012, 7.851, 23.615], [8.936, 10.217, 15.401], [4.159, 2.599, 23.194], [1.375, 10.269, 17.685], [1.573, 0.847, 22.09], [4.403, 3.113, 18.088], [3.012, 0.846, 23.615], [1.918, 5.748, 16.792], [0.161, 9.599, 21.604], [5.453, 7.848, 23.56], [4.083, 4.457, 16.593], [7.856, 3.502, 16.685], [3.012, 4.351, 23.625], [4.16, 6.098, 23.194], [8.874, 6.973, 17.757], [5.411, 9.593, 21.601], [1.264, 0.811, 20.008], [7.479, 2.382, 18.311], [6.164, 4.382, 16.252], [0.168, 6.093, 21.611], [7.256, 1.702, 15.822], [0.202, 0.843, 23.563], [7.935, 9.595, 21.807], [1.164, 6.849, 14.804], [7.69, 1.294, 13.054], [2.76, 1.97, 14.629], [2.018, 1.236, 11.396], [3.868, 5.765, 18.697], [2.524, 1.688, 18.299], [9.385, 5.006, 12.523], [4.387, 8.376, 18.265], [9.196, 4.923, 17.589], [9.732, 2.26, 19.528], [5.869, 5.995, 14.344], [9.991, 7.463, 16.174], [8.432, 3.536, 14.556], [9.085, 7.458, 11.683], [4.294, 3.496, 14.849], [9.665, 1.543, 14.635], [7.9, 8.578, 16.918], [6.484, 8.168, 14.859], [6.158, 2.519, 13.977]]}, "structure_after_r2SCAN": {"cell_angstrom": [10.5, 10.5, 29.0], "elements": "Si O Si O O Si Si O Si O O O O Si O Si O O O O Si O Si O O Si Si Si O O O O Si O O Si O O O Si O O O Si O Si O O O O O O O Si Si O O O O O O O Si Si Si O Si O O Si O O Hf Hf Hf Hf Hf O O O Hf Hf O Hf Hf O O O O O O Hf O O O O O O Hf Hf O Hf O O O O O O Hf O O O Hf O Hf O Hf Hf O O O O O Hf O Hf O O O O O Hf Hf O Hf Hf O O O O O O O O Lu O Lu O O Lu O O O Ca Ca O O Lu O Lu O O Lu", "tags": "1111001010010000000001011110000101010010101000101011001100011111111100112221222221112211211212121111121211121212221211212212121212211221211121221111111111111111111", "positions_angstrom": [[7.158, 4.78, 9.192], [6.319, 4.125, 12.78], [0.619, 1.82, 11.936], [2.136, 8.328, 15.948], [0.617, 8.298, 5.867], [5.634, 7.336, 8.548], [6.016, 5.134, 11.588], [6.863, 6.361, 8.997], [1.859, 9.952, 16.051], [8.092, 10.269, 7.943], [0.619, 5.64, 6.003], [4.96, 7.972, 9.844], [3.835, 1.949, 5.377], [0.667, 4.243, 6.833], [4.625, 6.351, 7.722], [8.202, 0.136, 6.349], [4.425, 3.103, 7.618], [7.179, 9.641, 5.537], [0.771, 4.534, 8.431], [8.822, 2.155, 8.577], [4.677, 1.736, 8.456], [5.94, 4.324, 10.14], [8.435, 2.931, 7.21], [10.393, 8.338, 10.097], [8.212, 9.168, 12.436], [3.011, 6.255, 11.813], [3.62, 1.182, 11.302], [1.352, 7.004, 6.463], [7.817, 1.752, 6.226], [5.42, 7.312, 5.375], [9.778, 3.491, 6.51], [0.824, 2.405, 13.41], [3.579, 0.453, 6.02], [7.96, 0.424, 10.462], [2.006, 3.444, 6.4], [3.747, 8.748, 10.568], [9.753, 10.49, 5.868], [1.272, 7.04, 8.096], [4.207, 10.182, 11.058], [5.799, 8.831, 5.942], [2.543, 8.923, 9.48], [2.869, 7.014, 5.914], [4.508, 5.673, 11.954], [7.788, 0.97, 8.992], [6.238, 1.427, 8.78], [0.658, 9.84, 6.365], [8.5, 4.403, 9.999], [2.009, 0.063, 5.81], [0.005, 5.761, 10.474], [0.725, 9.852, 7.974], [7.064, 6.356, 11.636], [4.176, 1.67, 12.725], [3.978, 0.544, 7.598], [3.627, 3.347, 6.222], [9.722, 4.389, 11.028], [9.992, 0.648, 12.074], [5.976, 8.555, 7.534], [4.214, 4.76, 5.624], [7.401, 4.099, 7.734], [2.05, 5.881, 12.99], [-0.06, 4.857, 14.893], [3.976, 1.95, 9.904], [9.025, 4.845, 14.117], [1.192, 5.778, 9.371], [8.385, 0.213, 12.016], [3.171, 7.883, 11.781], [1.012, 8.758, 9.114], [0.067, 3.033, 10.962], [4.566, 9.791, 5.459], [4.319, 6.324, 6.119], [9.138, 0.07, 18.498], [2.534, 5.871, 10.215], [6.644, 4.21, 21.937], [9.231, 2.457, 23.036], [3.981, 9.459, 23.028], [2.595, 7.181, 17.783], [9.233, 9.457, 23.033], [8.084, 0.71, 23.461], [5.234, 5.958, 21.453], [2.513, 5.959, 21.648], [1.397, 4.21, 21.94], [5.489, 6.011, 19.338], [6.628, 6.422, 17.7], [5.575, 2.322, 19.3], [9.23, 5.956, 23.035], [5.275, 4.213, 23.412], [1.626, 7.896, 19.361], [4.023, 0.798, 19.336], [0.024, 7.712, 23.402], [5.936, 9.949, 17.477], [3.186, 0.416, 16.119], [1.397, 7.71, 21.932], [9.991, 7.561, 13.464], [8.083, 4.21, 23.464], [9.458, 7.806, 19.113], [0.024, 4.205, 23.41], [9.708, 2.401, 16.514], [6.207, 7.822, 19.876], [0.176, 9.454, 19.22], [0.476, 4.005, 16.913], [6.527, 0.58, 19.873], [6.646, 7.705, 21.934], [4.364, 6.426, 16.048], [2.51, 2.462, 21.652], [2.132, 2.999, 16.288], [0.94, 3.273, 18.67], [8.038, 6.047, 14.532], [-0.014, 2.452, 21.454], [5.148, 9.652, 19.376], [7.765, 5.956, 21.642], [1.008, 0.182, 14.875], [5.231, 2.468, 21.452], [6.647, 0.71, 21.934], [2.51, 9.461, 21.64], [8.478, 8.213, 14.759], [5.273, 0.711, 23.401], [5.727, 7.975, 16.634], [7.769, 0.148, 17.057], [8.084, 7.703, 23.461], [6.288, 4.227, 19.79], [7.76, 2.462, 21.647], [2.834, 7.714, 23.459], [8.795, 10.123, 15.32], [3.981, 2.461, 23.038], [1.221, 10.14, 17.542], [1.395, 0.71, 21.934], [4.248, 2.993, 17.967], [2.834, 0.708, 23.46], [1.79, 5.633, 16.679], [-0.017, 9.461, 21.448], [5.274, 7.71, 23.405], [3.935, 4.35, 16.495], [7.726, 3.412, 16.622], [2.833, 4.213, 23.469], [3.982, 5.96, 23.038], [8.718, 6.866, 17.661], [5.233, 9.456, 21.445], [1.094, 0.695, 19.85], [7.339, 2.254, 18.201], [6.034, 4.259, 16.122], [-0.01, 5.955, 21.455], [7.128, 1.604, 15.733], [0.024, 0.705, 23.408], [7.757, 9.457, 21.652], [1.047, 6.739, 14.739], [7.683, 1.231, 13.015], [2.658, 1.864, 14.54], [1.974, 1.174, 11.327], [3.733, 5.649, 18.553], [2.373, 1.57, 18.185], [9.31, 4.906, 12.481], [4.23, 8.267, 18.124], [9.062, 4.817, 17.491], [9.596, 2.138, 19.384], [5.769, 5.878, 14.297], [9.874, 7.372, 16.105], [8.311, 3.443, 14.5], [9.022, 7.368, 11.636], [4.16, 3.404, 14.742], [9.569, 1.444, 14.591], [7.754, 8.472, 16.825], [6.369, 8.063, 14.753], [6.071, 2.432, 13.953]]}, "run_times": ["melt and quench of 2 cells with the learned potential PET-MAD, 64 runs (163 atoms): 2,431 to 6,362 s each on 4 vCPUs (AMD EPYC, Intel Xeon).", "r²SCAN relaxation, 128 runs (163 atoms): 152 to 1,458 s each on 16 vCPUs (AMD EPYC, Intel Xeon).", "HSE06 single point, 4 runs (163 atoms): 861 to 1,273 s each on 16 vCPUs (AMD EPYC, Intel Xeon)."]}